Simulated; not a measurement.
{"formula": "KBaScF6", "space_group": "P-31c", "property": "orbital make-up of the electronic states", "method": {"name": "r²SCAN, with Löwdin's projections of the states", "program": "our DFT code", "known_error": "In our tests on 61 crystals, our DFT code and VASP agreed within 0.05 eV on a centre and 1 point on a share nine times in ten, but another choice of orbitals often changes a share by 10 to 60% of itself, and typically moves a centre by 0.1 eV, or by 0.3 for an early metal's d and 0.7 for a metal's p."}, "notes": ["Our DFT code projects the states on free atoms' orbitals, made orthogonal by Löwdin's method, and our own script averages over energy, so counts and shares are approximate.", "A shell's centre is the mean energy of the middle 80% of its filled states, over all its element's atoms, and its marks are the means around their 10% and 90% points. Its count includes its share of the bonds, so a formally empty shell has one too.", "What a shell has below the lowest energy that is counted, as in the 2s bands of N, O and F, is left out, so its count can be short.", "Energies are from the valence-band top, and states are counted down to −12 eV, or −17 for K 3p and Ba 5p. A shell may have gaps between its marks, so its centre is a mean and needn't be a level. Weight in a distant band can pull a mark far out, and the centre too.", "The shares of the highest filled and the lowest empty state are means over any states that are degenerate with them. Those within 0.3 eV can differ, since a flatter band nearby can outweigh that state.", "The empty d shell of Ba is projected on for the shares, and not for the counts.", "The d shells of Ba and Sc are wide enough to take in part of the neighbours' states, so their weight in the filled states can be too high.", "These states are calculated without spin–orbit coupling, which would split Ba 5p.", "The remaining notes are on the crystal's structure and ground state.", "The gap of a halide in r²SCAN is typically 25 to 35% too narrow, by our tests."], "caution": "Some of these results are doubtful; see the notes after them.", "structure": {"cell": {"a": 6.17, "c": 10.209}, "sites": [["K", "2c", "1/3", "2/3", 0.25], ["Ba", "2b", 0, 0, 0], ["Sc", "2d", "2/3", "1/3", 0.25], ["F", "12i", 0.0698, 0.3871, 0.6388]], "relaxed_in": "r²SCAN", "starting_structure": "a calculated one from the Alexandria database"}, "values": {"filled_shells": {"K 3p": {"electrons_per_atom": 6.0, "centre_eV": -9.08, "lower_mark_eV": -9.1, "upper_mark_eV": -9.0}, "Ba 5p": {"electrons_per_atom": 5.9, "centre_eV": -8.35, "lower_mark_eV": -8.4, "upper_mark_eV": -7.3}, "Sc 3d": {"electrons_per_atom": 1.0, "centre_eV": -1.56, "lower_mark_eV": -1.9, "upper_mark_eV": -1.2}, "F 2p": {"electrons_per_atom": 5.7, "centre_eV": -0.9, "lower_mark_eV": -1.8, "upper_mark_eV": -0.2}}, "shares_within_0.3_eV_of_the_valence_band_top_percent": {"F 2p": 99, "the rest": 1}, "shares_within_0.3_eV_of_the_conduction_band_bottom_percent": {"Sc 3d": 44, "Ba 5d": 12, "F 2p": 3, "the rest": 41}, "shares_of_the_highest_filled_state_percent": {"F 2p": 99, "the rest": 1}, "shares_of_the_lowest_empty_state_percent": {"Sc 3d": 11, "Ba 5d": 8, "the rest": 81}}, "ground_state": {"method": "r²SCAN", "program": "our DFT code", "energy_above_hull_meV_per_atom": 69, "magnetic_order": "none"}, "notes_on_the_results": {"notes": ["The highest energy at which K 3p holds most of the states is −9.01 eV, and the next band begins 0.55 eV above that. The highest energy at which Ba 5p holds most of the states is −8.31 eV, and the next band begins 6.30 eV above that.", "The rest of the states lies in shells that aren't named, such as most elements' outer s, or in no orbital, as between the atoms. At the conduction-band bottom it is so large that the named shells are a poor description. Most metals' empty p shells aren't projected on, so their neighbours' counts and shares take in part of that weight."]}, "run_times": {"this_property": ["Our DFT code, r²SCAN single point with density of states, 2 runs (18 atoms, 75 k-points, 726-point k-mesh for the density of states): 21 to 27 s each on 16 vCPUs (Intel Xeon).", "Of these, the runs added for the analysis of the shells (methods run: r²SCAN) used 7.2 vCPU-minutes.", "Of these, the runs added for the analysis of the band edges (methods run: r²SCAN) used 5.6 vCPU-minutes.", "A calculation may also rest on runs that weren't added for it."]}}